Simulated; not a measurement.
{"formula": "BaSc2Sn2O", "space_group": "P4/mmm", "property": "relaxed structure and formation energy", "method": {"name": "r²SCAN", "program": "dft", "known_error": "On alloys and other crystals with few anions or none in our tests, it missed measured formation enthalpies by 0.05 eV per atom and volumes by 1.5% on average. Its competing phases and elements may have used any of our builds. Put on one zero, their energies agreed within 0.13 meV per atom in nine of ten, but about one magnetic run in fifty ended in another state."}, "notes": ["A learned potential took the relaxation's first steps, and DFT finished it. No distortion of lower symmetry was looked for, except any that an order of spins or orbitals brings, so the crystal may be unstable against one.", "The values with spin–orbit coupling rest on a further run, with no atom moved. All the others leave it out.", "The hull is built from a list of measured and predicted phases of these elements, in the same method. Most of those were relaxed by a learned potential and then loosely by DFT, which in a few left the potential's cell as it was.", "In our tests the cohesive energies of 22 transition metals missed by 0.4 eV per atom on average, and a compound carries its elements' errors in proportion.", "The states at the Fermi level are averaged over about 0.1 eV.", "Our list of phases has no other structure of this formula, so none was compared."], "values": {"formation_energy_eV_per_atom": -1.549, "energy_above_hull_meV_per_atom": 91, "cohesive_energy_eV_per_atom": 4.79, "band_gap_eV": 0.0, "states_at_fermi_level_per_eV_per_atom": 0.31, "unenhanced_sommerfeld_coefficient_mJ_per_K2_per_mol_of_atoms": 0.73, "density_g_per_cm3": 5.63, "volume_Å3_per_atom": 23.65, "magnetic_order": "none", "formation_energy_with_spin_orbit_eV_per_atom": -1.552, "band_gap_with_spin_orbit_eV": 0.0, "states_at_fermi_level_with_spin_orbit_per_eV_per_atom": 0.31, "dimensions_of_bonding": 3, "is_polar": false, "nearest_neighbours_Å": {"Sc–O": 2.29, "Sn–Sn": 2.93, "Ba–O": 3.37}, "neighbours": {"Ba": "2 O at 3.37 Å and 8 Sn at 3.56 Å", "Sc": "2 O at 2.29 Å (180° apart), 4 Sn at 2.98 Å and 4 Sc at 3.24 Å", "Sn": "1 Sn at 2.93 Å, 4 Sc at 2.98 Å and 4 Ba at 3.56 Å", "O": "4 Sc at 2.29 Å and 2 Ba at 3.37 Å [OSc₄Ba₂ octahedron, uneven bonds]"}, "lowest_mixture_of_other_formulas": [{"formula": "BaSn", "space_group": "Cmcm", "share_of_atoms": 0.333, "formation_energy_eV_per_atom": -0.846, "structure_is_from": "the Materials Project"}, {"formula": "Sc2O3", "space_group": "Ia-3", "share_of_atoms": 0.278, "formation_energy_eV_per_atom": -3.857, "structure_is_from": "the Materials Project"}, {"formula": "Sc6Sn5", "space_group": "Ibam", "share_of_atoms": 0.262, "formation_energy_eV_per_atom": -0.729, "structure_is_from": "the Materials Project"}, {"formula": "Sc5Sn3", "space_group": "P6_3/mcm", "share_of_atoms": 0.127, "formation_energy_eV_per_atom": -0.753, "structure_is_from": "the Materials Project"}], "energy_above_that_mixture_meV_per_atom": 91}, "structure": {"cell": {"a": 4.589, "c": 6.738}, "sites": [["Ba", "1a", 0, 0, 0], ["Sc", "2e", 0, 0.5, 0.5], ["Sn", "2h", 0.5, 0.5, 0.2177], ["O", "1b", 0, 0, 0.5]], "relaxed_in": "r²SCAN", "before_relaxation": {"source": "a calculated one from the Alexandria database", "space_group": "P4/mmm", "cell": {"a": 4.572, "c": 6.897}, "sites": [["Ba", "1a", 0, 0, 0], ["Sc", "2e", 0, 0.5, 0.5], ["Sn", "2h", 0.5, 0.5, 0.2168], ["O", "1b", 0, 0, 0.5]]}}, "notes_on_the_results": {"notes": ["The formation energy is relative to bcc Ba, hcp Sc (ferromagnetic in r²SCAN, unlike the real metal; the moments lower that metal by about 40 meV per Sc atom), grey Sn and O₂ molecules.", "No lower state came from starting with parallel spins."]}, "run_times": {"relaxation_and_ground_state": ["The learned potential PET-MAD, first guess at the structure, which DFT may not use (6 atoms): 11 s on 4 vCPUs (AMD EPYC).", "r²SCAN single point, 5 runs (6 atoms): from 11 s (216 k-points, light settings) to 16 s (64 k-points, spin-polarised) on 4 vCPUs (Intel Xeon), summing to 65 s.", "r²SCAN relaxation (6 atoms, 256 k-points, 6 steps): 33 s on 4 vCPUs (Intel Xeon).", "r²SCAN single point with band energies (6 atoms, 288 k-points, bands at 157 k-points): 16 s on 4 vCPUs (Intel Xeon).", "r²SCAN single point with density of states (6 atoms, 245 k-points, 1,960-point k-mesh for the density of states): 13 s on 4 vCPUs (Intel Xeon).", "r²SCAN+SOC single point with density of states (6 atoms, 245 k-points, 1,960-point k-mesh for the density of states): 15 s on 16 vCPUs (AMD EPYC).", "Together these used 13 vCPU-minutes."]}}